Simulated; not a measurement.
{"material": "amorphous SiO₂/largely crystalline HfO₂ with an oxide layer of Ho", "family": "dipole layers between amorphous silica and largely crystalline hafnia", "design": {"dopant": "Ho", "codopant": null, "share": 50}, "added_cations_1e14_per_cm2": {"Ho": 7.26}, "method": "Learned potentials made this structure. NEP89 quenched the two films, and PET-MAD relaxed them, and then, with every mass set to 25 u, melted the middle of the stack at 5000 K, held it at 3200 K for 4.5 ps, cooled it to 1400 K in 9 ps and then to 100 K, and relaxed it. r²SCAN in our DFT code at 500 eV (PAW, Γ point, dipole correction) then relaxed it for up to 12 steps, towards 0.12 eV/Å. Atoms tagged 0 stayed where the potentials put them, and those tagged 2 moved as one body. The undoped stacks' and crystalline oxides' values were calculated beforehand in our DFT code, with the same PAW files. A threshold shift is the vacuum step of a blank, which is the same stack with a layer of HfO₂, less this stack's. The learned potential is poor for open 4f shells, so it melted Y in place of Ho, and only the DFT relaxation tells the two apart. There Ho is trivalent, with its 4f electrons held in the core, so their levels are left out of the gap.", "check_against_measurements": "This method missed its check: for six elements, differences between mean shifts were 0.32 V off, where 0.25 was allowed and predicting no change gives 0.44. That supports a large change's direction, and not its size. The other quantities are unchecked. No measured shift was compared for Ho.", "limits": "There is no silicon channel, gate metal or fixed charge, and the layer was put at the interface by hand. The potentials have no explicit long-range electrostatics. PET-MAD's energies favour large dipoles more than r²SCAN's do, so it probably exaggerates differences between layers. The slab's free faces can set its gap. The melt's height is fixed by an assumed volume for each oxide, which the added thickness mostly repeats.", "note": "This is one small glass. Its step scatters from glass to glass by 0.6 to 1.2 V, depending on the layer, so only the mean of many is a prediction. A state's shares are as our DFT code divides it among the atoms, and another division would give other shares.", "caution": "Some of these results are doubtful; see the notes after them.", "zero_of_the_shifts": "The blank only adds HfO₂ to HfO₂, which should shift nothing, yet its vacuum step lies 0.26 ± 0.05 V from that of the stack with no layer, for an unknown cause. So the zero of these shifts is unsure by about that much, and those from the blank were mostly more negative than the measured ones.", "threshold_shift_of_all_cells_V": {"mean": -0.288, "standard_error": 0.065, "cells": 128, "mean_from_the_stack_with_no_layer": -0.023}, "r2SCAN": {"vacuum_step_hafnia_less_silica_eV": -1.106, "slab_gap_eV": 4.31, "highest_filled_state_shares": {"O": 0.94, "Si": 0.01, "Hf": 0.04, "Ho": 0.01}, "lowest_empty_state_shares": {"O": 0.42, "Si": 0.0, "Hf": 0.56, "Ho": 0.02}, "threshold_shift_V": -0.439, "largest_force_left_eV_per_angstrom": 0.111, "dopants": {"Ho": {"effective_coordination_number": 5.41, "oxygen_bond_angstrom": 2.262, "share_of_its_oxygens_on_Si": 0.56, "share_of_its_oxygens_on_Hf": 0.53}}, "Si_O_Si_bridges": 40, "oxygens_on_one_Si": 16, "O_O_bonds": 0}, "structure_from_the_learned_potentials": {"cell_angstrom": [10.5, 10.5, 29.0], "elements": "O Si Si Si O O O Si O O O O O O O Si O O Si Si O O Si O O Si O O Si O Si O Si O Si O O O Si O O O O O Si Si O O O Si O O O O Si O O Si O O O O O Si O Si O Si Si Si O O O O O Hf O Hf O O Hf Hf Hf Hf Hf O O O Hf O O O O Hf O Hf O O O O O O O O O O O O O Hf O Hf Hf O Hf Hf O O O O Hf Hf O O O Hf O O Hf O Hf Hf Hf O O O Hf O O O O Hf O O O Ho O O O O O Ho Ho Ho O O Ho O O Ho O O Ho Ho", "tags": "11101010011010101100010010001110100001111110111101101010100001010011101011112111111121212122222122121222122212212221111121112221112222112212212111111111111111111111", "positions_angstrom": [[7.283, 7.079, 14.003], [6.864, 9.791, 10.385], [0.952, 7.326, 12.122], [6.634, 8.382, 7.449], [6.774, 4.913, 11.592], [3.826, 2.789, 8.764], [8.344, 1.858, 12.3], [9.465, 2.589, 8.216], [0.504, 2.255, 7.753], [10.221, 0.201, 18.181], [10.216, 7.572, 10.985], [0.215, 10.23, 7.71], [5.576, 2.849, 12.495], [9.564, 5.928, 6.029], [6.022, 0.675, 10.679], [0.152, 10.073, 6.075], [6.824, 2.705, 18.076], [5.351, 6.618, 10.233], [8.408, 1.641, 5.78], [4.251, 2.934, 7.224], [5.741, 6.997, 7.451], [0.039, 7.6, 13.454], [5.97, 5.375, 7.371], [7.142, 5.053, 6.308], [6.491, 8.711, 11.533], [5.689, 0.572, 6.042], [8.088, 7.968, 6.905], [10.138, 7.206, 8.34], [9.236, 1.122, 11.214], [10.469, 3.557, 12.011], [6.634, 5.696, 10.156], [8.391, 1.663, 7.414], [2.842, 2.419, 10.012], [6.766, 9.087, 8.891], [2.854, 0.858, 6.087], [1.548, 0.157, 5.415], [4.211, 0.313, 5.372], [0.062, 0.485, 12.161], [9.716, 6.57, 9.762], [6.66, 4.471, 14.251], [2.168, 3.797, 10.498], [7.862, 9.796, 14.194], [1.654, 1.279, 9.82], [4.683, 4.481, 6.925], [8.947, 10.093, 15.397], [4.02, 9.995, 14.051], [4.328, 10.211, 15.645], [9.408, 1.973, 9.788], [3.076, 2.492, 6.162], [5.804, 4.417, 12.825], [0.015, 5.19, 9.954], [6.43, 4.784, 8.807], [8.105, 6.463, 9.986], [9.149, 4.119, 7.82], [7.651, 5.674, 14.75], [2.651, 0.53, 7.698], [2.307, 8.109, 11.845], [9.586, 7.378, 6.806], [9.504, 0.503, 5.381], [8.792, 3.213, 5.381], [6.974, 1.133, 5.191], [3.7, 1.756, 11.182], [6.045, 9.573, 6.536], [5.127, 1.442, 11.834], [5.433, 1.809, 7.078], [8.686, 4.574, 6.326], [8.464, 10.171, 10.777], [0.861, 0.507, 13.63], [0.883, 4.514, 11.165], [1.196, 0.878, 8.331], [6.724, 0.033, 17.885], [10.424, 8.464, 5.909], [8.256, 5.234, 19.352], [1.318, 4.757, 15.376], [1.449, 2.76, 20.132], [8.572, 6.894, 18.199], [10.173, 1.327, 21.994], [3.137, 4.1, 19.545], [4.899, 7.938, 20.108], [10.273, 5.646, 17.794], [2.054, 2.967, 15.787], [10.108, 4.125, 19.554], [10.159, 9.396, 19.734], [6.68, 9.335, 19.618], [6.673, 5.106, 23.382], [5.18, 5.19, 19.372], [4.924, 9.058, 23.747], [4.844, 2.753, 20.038], [4.924, 7.69, 22.276], [2.364, 10.309, 13.886], [3.169, 3.856, 21.796], [6.673, 6.574, 21.988], [10.176, 3.855, 21.799], [10.172, 5.104, 23.385], [3.171, 1.326, 21.991], [8.436, 1.316, 18.167], [4.92, 3.809, 23.747], [1.426, 9.055, 23.748], [4.996, 10.467, 19.863], [10.172, 6.574, 21.992], [6.647, 7.836, 18.096], [1.425, 3.808, 23.759], [1.422, 0.997, 23.809], [8.423, 1.001, 23.808], [8.367, 0.005, 19.828], [8.419, 6.253, 23.806], [6.68, 3.853, 21.799], [4.924, 0.999, 23.801], [3.12, 5.586, 18.002], [4.924, 2.44, 22.275], [6.68, 9.103, 21.793], [1.325, 1.422, 18.54], [1.422, 7.689, 22.274], [1.422, 6.251, 23.806], [8.424, 7.692, 22.274], [1.458, 6.773, 18.421], [2.825, 2.92, 17.921], [10.284, 8.044, 18.236], [1.371, 5.228, 19.792], [1.483, 7.938, 20.144], [10.173, 10.352, 23.379], [3.202, 9.44, 19.783], [8.67, 1.029, 16.104], [10.16, 2.758, 18.129], [3.175, 6.575, 21.992], [6.675, 10.355, 23.378], [10.175, 9.104, 21.792], [1.403, 10.494, 20.062], [6.705, 3.868, 19.686], [8.428, 7.938, 20.051], [1.422, 2.442, 22.283], [8.425, 2.444, 22.281], [3.172, 10.351, 23.378], [8.428, 3.809, 23.758], [8.475, 2.744, 20.134], [8.717, 8.71, 16.257], [3.172, 5.104, 23.383], [6.677, 1.326, 21.989], [4.995, 6.837, 16.287], [4.925, 6.251, 23.809], [8.426, 9.058, 23.749], [4.761, 6.844, 18.307], [3.172, 9.103, 21.791], [3.054, 0.232, 18.199], [3.772, 3.599, 15.297], [4.965, 1.379, 18.163], [4.869, 0.404, 13.046], [1.754, 7.371, 16.196], [10.464, 10.117, 14.698], [4.421, 8.435, 13.881], [7.868, 6.122, 16.314], [10.445, 6.48, 15.466], [3.468, 5.736, 15.165], [2.303, 9.587, 16.396], [4.566, 5.468, 13.05], [1.407, 5.75, 12.095], [8.447, 8.437, 12.61], [3.154, 8.19, 18.167], [0.932, 2.059, 14.131], [4.406, 7.45, 11.9], [1.54, 1.141, 16.485], [9.106, 5.11, 14.31], [9.414, 3.045, 13.688], [6.457, 8.424, 15.714]]}, "structure_after_r2SCAN": {"cell_angstrom": [10.5, 10.5, 29.0], "elements": "O Si Si Si O O O Si O O O O O O O Si O O Si Si O O Si O O Si O O Si O Si O Si O Si O O O Si O O O O O Si Si O O O Si O O O O Si O O Si O O O O O Si O Si O Si Si Si O O O O O Hf O Hf O O Hf Hf Hf Hf Hf O O O Hf O O O O Hf O Hf O O O O O O O O O O O O O Hf O Hf Hf O Hf Hf O O O O Hf Hf O O O Hf O O Hf O Hf Hf Hf O O O Hf O O O O Hf O O O Ho O O O O O Ho Ho Ho O O Ho O O Ho O O Ho Ho", "tags": "11101010011010101100010010001110100001111110111101101010100001010011101011112111111121212122222122121222122212212221111121112221112222112212212111111111111111111111", "positions_angstrom": [[7.404, 7.074, 13.652], [6.887, 9.864, 10.318], [1.017, 7.273, 12.061], [6.634, 8.382, 7.449], [6.862, 5.004, 11.538], [3.826, 2.789, 8.764], [8.364, 1.77, 12.279], [9.465, 2.589, 8.216], [0.504, 2.255, 7.753], [10.332, 0.336, 17.732], [10.326, 7.554, 10.897], [0.215, 10.23, 7.71], [5.563, 3.002, 12.23], [9.564, 5.928, 6.029], [6.096, 0.786, 10.514], [0.152, 10.073, 6.075], [6.945, 2.827, 17.571], [5.408, 6.686, 10.174], [8.408, 1.641, 5.78], [4.251, 2.934, 7.224], [5.741, 6.997, 7.451], [0.064, 7.642, 13.332], [5.97, 5.375, 7.371], [7.142, 5.053, 6.308], [6.506, 8.822, 11.483], [5.689, 0.572, 6.042], [8.088, 7.968, 6.905], [10.138, 7.206, 8.34], [9.268, 1.11, 11.152], [10.408, 3.427, 11.921], [6.677, 5.752, 10.109], [8.391, 1.663, 7.414], [2.844, 2.402, 10.009], [6.766, 9.087, 8.891], [2.854, 0.858, 6.087], [1.548, 0.157, 5.415], [4.211, 0.313, 5.372], [0.106, 0.393, 11.981], [9.762, 6.532, 9.735], [6.665, 4.528, 14.129], [2.183, 3.767, 10.542], [8.082, 9.771, 13.894], [1.645, 1.276, 9.818], [4.683, 4.481, 6.925], [9.118, 10.155, 15.103], [4.219, 10.17, 13.898], [4.387, 10.477, 15.481], [9.401, 2.0, 9.764], [3.076, 2.492, 6.162], [5.826, 4.513, 12.707], [0.03, 5.144, 9.938], [6.43, 4.784, 8.807], [8.15, 6.521, 9.959], [9.149, 4.119, 7.82], [7.762, 5.691, 14.442], [2.651, 0.53, 7.698], [2.404, 7.993, 11.799], [9.586, 7.378, 6.806], [9.504, 0.503, 5.381], [8.792, 3.213, 5.381], [6.974, 1.133, 5.191], [3.712, 1.658, 11.126], [6.045, 9.573, 6.536], [5.214, 1.541, 11.676], [5.433, 1.809, 7.078], [8.686, 4.574, 6.326], [8.504, 10.178, 10.653], [1.016, 0.475, 13.373], [0.844, 4.435, 11.174], [1.196, 0.878, 8.331], [6.898, 0.174, 17.401], [10.424, 8.464, 5.909], [8.388, 5.358, 18.856], [1.475, 4.668, 15.107], [1.611, 2.874, 19.655], [8.757, 7.083, 17.744], [10.332, 1.451, 21.501], [3.321, 4.16, 19.06], [5.048, 8.069, 19.644], [10.426, 5.758, 17.382], [2.285, 2.914, 15.342], [10.255, 4.262, 19.056], [10.314, 9.517, 19.256], [6.824, 9.486, 19.138], [6.832, 5.23, 22.89], [5.318, 5.298, 18.957], [5.084, 9.182, 23.254], [5.0, 2.843, 19.53], [5.084, 7.814, 21.784], [2.549, 10.326, 13.605], [3.328, 3.979, 21.304], [6.832, 6.697, 21.495], [10.336, 3.979, 21.307], [10.332, 5.228, 22.893], [3.33, 1.45, 21.499], [8.56, 1.463, 17.752], [5.079, 3.932, 23.254], [1.585, 9.178, 23.256], [5.144, 10.588, 19.328], [10.331, 6.698, 21.5], [6.786, 7.956, 17.669], [1.584, 3.931, 23.266], [1.581, 1.121, 23.316], [8.582, 1.125, 23.315], [8.505, 0.139, 19.381], [8.579, 6.376, 23.313], [6.839, 3.977, 21.307], [5.083, 1.123, 23.308], [3.319, 5.64, 17.491], [5.083, 2.564, 21.783], [6.84, 9.227, 21.301], [1.462, 1.516, 18.105], [1.582, 7.813, 21.781], [1.581, 6.375, 23.314], [8.583, 7.815, 21.782], [1.651, 6.851, 17.967], [3.012, 2.957, 17.448], [10.54, 8.177, 17.741], [1.561, 5.319, 19.306], [1.669, 8.041, 19.668], [10.332, 10.475, 22.887], [3.353, 9.532, 19.305], [8.876, 1.199, 15.602], [10.317, 2.902, 17.635], [3.334, 6.699, 21.499], [6.835, 10.478, 22.886], [10.334, 9.227, 21.3], [1.532, 10.6, 19.62], [6.851, 3.98, 19.187], [8.618, 8.079, 19.566], [1.582, 2.566, 21.79], [8.584, 2.568, 21.788], [3.331, 10.474, 22.886], [8.587, 3.933, 23.265], [8.623, 2.848, 19.616], [8.765, 8.903, 16.092], [3.331, 5.227, 22.891], [6.836, 1.449, 21.496], [5.225, 6.848, 15.902], [5.084, 6.375, 23.316], [8.586, 9.181, 23.257], [4.944, 6.937, 17.884], [3.332, 9.226, 21.299], [3.152, 0.311, 17.774], [3.989, 3.604, 14.884], [5.083, 1.436, 17.593], [5.123, 0.583, 12.966], [1.927, 7.321, 15.754], [10.686, 10.095, 14.508], [4.691, 8.631, 13.78], [8.066, 6.254, 15.945], [10.619, 6.296, 15.129], [3.587, 5.745, 15.009], [2.347, 9.608, 16.019], [4.62, 5.601, 12.906], [1.318, 5.666, 12.146], [8.567, 8.414, 12.326], [3.32, 8.262, 17.685], [1.102, 2.04, 13.772], [4.536, 7.563, 11.845], [1.653, 1.157, 16.083], [9.168, 5.0, 14.029], [9.45, 2.873, 13.694], [6.636, 8.45, 15.333]]}, "notes_on_the_results": {"known_limit": "Where our DFT code holds a lanthanide's 4f shell in the core, it uses pslibrary's PAW files with an added f projector. That projector was set by agreement with VASP, so a repeat in VASP isn't wholly independent. "}, "run_times": ["melt and quench of 2 cells with the learned potential PET-MAD, 64 runs (164 atoms): 2,412 to 5,199 s each on 4 vCPUs (AMD EPYC, Intel Xeon).", "r²SCAN relaxation in our DFT code, 128 runs (164 atoms): 117 to 1,041 s each on 16 vCPUs (AMD EPYC, Intel Xeon).", "HSE06 single point in our DFT code, 4 runs (164 atoms): 493 to 879 s each on 16 vCPUs (AMD EPYC, Intel Xeon)."]}